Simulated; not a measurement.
{"material": "amorphous Si₇₈La₂₂ oxynitride with 47% N", "family": "silicate glasses and oxynitrides", "design": {"base": "Si", "second": "La", "second_percent": 22, "third": null, "third_percent": 0, "fourth": null, "fourth_percent": 0, "nitrogen": 47}, "nominal_atomic_percent": {"La": 8.69, "N": 28.43, "O": 32.05, "Si": 30.83}, "method": "The learned potential PET-MAD-S 1.6 cooled 6 melts of about 101 atoms (starting temperature 3800 to 4100 K) at 84 to 90 K/ps, with its pressure corrected to DFT's, to 45% of their starting temperature, and then to 300 K in a few ps. r²SCAN+rVV10 then relaxed each glass's atoms and volume at 0 K. Springs kept the hot anions from pairing. So fast a quench leaves more disorder than a real glass has, and the composition may really crystallise or unmix. VASP then calculated the cells in r²SCAN+rVV10 at one k-point, without spin. A cell counts as relaxed if no force is over 0.15 eV/Å. A learned potential proposes how the ions follow a strain or a field, and directions in which it slides are pinned. That can leave one cell's modulus a fifth too high. The moduli are Voigt's averages, an upper bound. Neighbours are counted within 1.32 times the cation's usual distance to its three nearest anions, and their means are over the cations. The mean bond length averages each kind of bond's median. The formation energy is from the elements' crystals and molecules, whose runs had their own cutoff and k-meshes, with no correction. ε∞ and the Born charges are plain r²SCAN's. The spectrum is VASP's r²SCAN+U, with a U of 3 eV on La's 4f shell, in Dudarev's form. It is of independent electrons on a 2×2×2 mesh, with the empty bands raised by HSE06's shift from r²SCAN+U's levels. Tauc's line is fitted where α is 30,000 to 200,000 per cm, and no gap is given where it ends well below the cells' lowest transitions. The index is at 633 nm, from ε∞ in a finite field, with that spectrum's dispersion.", "check_against_measurements": {"summary": "Against measurements on dense films and bulk glasses of oxides and oxynitrides, this method's mean error, and its root-mean-square error in a change, were: density 1% low and 5% (45 cases); Young's modulus 18% low and 21% (29 cases); index 1% high and 3% (34 cases); dielectric constant κ 3% low and 37% (76 cases); Tauc gap 13% low and 23% (31 cases, and 1 with no value). Over amorphous materials of all sorts, they were 1% high and 2% for 50 bond lengths, and 1% high and 13% for 53 coordination numbers. No formation energy or thermal conductivity was compared. Those cases had no U on La, so the Tauc gap and the index with it haven't been compared with measurements.", "properties": {"density": {"bar": "met", "least_change_taken_as_resolved": "12%"}, "Young's modulus": {"bar": "missed, with an error in a change of 21% (23% among films), against a bar of 11% and 64% for predicting no change", "least_change_taken_as_resolved": "26%"}, "refractive index": {"bar": "missed, with an error in a change of 4.1% among films, against a bar of 3.5% and 19% for predicting no change", "least_change_taken_as_resolved": "7%"}, "dielectric constant κ": {"bar": "missed, with an error in a change of 37% (45% among films), against a bar of 15% and 90% for predicting no change", "least_change_taken_as_resolved": "57%"}, "Tauc gap": {"bar": "missed, with an error in a change of 23%, against a bar of 9% and 39% for predicting no change", "least_change_taken_as_resolved": "26%"}, "mean bond length": {"bar": "missed, with an error in a change of 2.7% among films, against a bar of 2% and 22% for predicting no change", "least_change_taken_as_resolved": "4%"}, "mean coordination number": {"bar": "missed, with an error in a change of 13% (15% among films), against a bar of 10% and 69% for predicting no change", "least_change_taken_as_resolved": "17%"}}}, "density_g_per_cm3": {"mean": 3.76, "standard_error": 0.027, "cells": 6}, "youngs_modulus_gpa": {"mean": 118.654, "standard_error": 3.398, "cells": 6}, "refractive_index": {"mean": 1.885, "standard_error": 0.006, "cells": 4}, "static_dielectric_constant": {"mean": 11.018, "standard_error": 0.704, "cells": 4}, "tauc_gap_ev": {"mean": 4.731, "standard_error": 0.053, "cells": 4}, "mean_coordination": {"mean": 4.625, "standard_error": 0.038, "cells": 6}, "mean_bond_length_angstrom": {"mean": 1.979, "standard_error": 0.011, "cells": 6}, "formation_energy_ev_per_atom": {"mean": -2.215, "standard_error": 0.004, "cells": 6}, "reuss_lower_bound_on_youngs_modulus_gpa": 109.816, "neighbours": {"La": {"N": {"number": 2.66, "median_distance_angstrom": 2.608}, "O": {"number": 4.151, "median_distance_angstrom": 2.552}}, "N": {"La": {"number": 0.815, "median_distance_angstrom": 2.608}, "Si": {"number": 2.509, "median_distance_angstrom": 1.724}}, "O": {"La": {"number": 1.134, "median_distance_angstrom": 2.552}, "Si": {"number": 1.624, "median_distance_angstrom": 1.648}}, "Si": {"N": {"number": 2.321, "median_distance_angstrom": 1.724}, "O": {"number": 1.684, "median_distance_angstrom": 1.648}}}, "spectrum": {"note": "Near and below the gap it includes the defect states that so fast a quench leaves.", "photon_energy_ev": [3.7, 4.2, 4.7, 5.2, 5.7, 6.2, 6.7, 7.2, 7.7], "epsilon_2": [0.0, 0.0, 0.026, 0.171, 0.48, 0.898, 1.552, 2.107, 2.598]}, "notes_on_the_results": {"remarks": ["HSE06's highest filled and lowest empty levels at Γ, which may be a defect's, lie 4.54, 4.49, 4.58, 4.40 eV apart in the cells. It puts the six levels on each side of the gap 0.96 eV further apart, on average, than r²SCAN+U does.", "Tauc's line is fitted to the cells' mean r²SCAN+U spectrum of independent electrons, raised by that much, where α is 30,000 to 200,000 cm⁻¹. α first reaches 10,000 cm⁻¹ at 5.05 eV and 100,000 cm⁻¹ at 6.00 eV.", "The cells' own indices are 1.898, 1.871, 1.895, 1.877, and those cells' mean density is 3.754 g/cm³."]}, "run_times": ["melt and quench on the learned potential PET-MAD-S 1.6 (with VASP's single points, to correct its pressure), 6 runs (99 to 104 atoms): 3,085 to 7,212 s each on 4 vCPUs (AMD EPYC, Intel Xeon).", "r²SCAN+rVV10 relaxation in VASP, 6 runs (99 to 104 atoms): 270 to 687 s each on 16 vCPUs (AMD EPYC, Intel Xeon).", "r²SCAN response to a field in VASP, 4 runs (99 to 104 atoms): 1,511 to 1,944 s each on 16 vCPUs (AMD EPYC, Intel Xeon).", "r²SCAN+rVV10 force constants in VASP, 4 runs (99 to 104 atoms): 556 to 1,379 s each on 16 vCPUs (AMD EPYC, Intel Xeon).", "r²SCAN+rVV10 elastic constants in VASP, 6 runs (99 to 104 atoms): 833 to 2,032 s each on 16 vCPUs (AMD EPYC, Intel Xeon).", "HSE06 levels in VASP, 4 runs (99 to 104 atoms): 123 to 256 s each on 16 vCPUs (Intel Xeon).", "r²SCAN+U levels in VASP, 4 runs (99 to 104 atoms): 179 to 234 s each on 4 vCPUs (AMD EPYC).", "r²SCAN+U optical spectrum in VASP, 4 runs (99 to 104 atoms): 469 to 578 s each on 16 vCPUs (AMD EPYC, Intel Xeon)."]}